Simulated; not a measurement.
{"material": "amorphous Si₇₇Zr₁₅B₈ oxynitride with 55% N", "nominal_atomic_percent": {"B": 3.15, "N": 33.32, "O": 27.26, "Si": 30.35, "Zr": 5.91}, "how_its_cells_were_made": "The learned potential PET-MAD-S 1.6 cooled 6 melts of about 99 atoms (starting temperature 3600 to 4400 K) at 100 to 120 K/ps, with its pressure corrected to DFT's, to 45% of their starting temperature, and then to 300 K in a few ps. VASP, in r²SCAN+rVV10 without spin, then relaxed each glass's atoms and volume at 0 K. Springs kept the hot anions from pairing. So fast a quench leaves more disorder than a real glass has, and the composition may really crystallise or unmix.", "cell": "Number 2 of 6. One cell's values scatter about the glass's.", "atoms_in_the_cell": {"B": 3, "N": 33, "O": 27, "Si": 30, "Zr": 6}, "structure": {"method": "A learned potential's quench, last relaxed in r²SCAN+rVV10 by our DFT code.", "cubic_cell_side_angstrom": 10.641, "positions_angstrom": {"B": [[5.08, 7.22, 8.93], [1.85, 6.78, 8.96], [2.65, 6.88, 2.36]], "N": [[6.57, 6.4, 1.48], [1.31, 3.24, 8.86], [5.88, 3.38, 8.88], [2.9, 7.97, 3.26], [7.28, 5.51, 7.56], [9.67, 2.03, 1.9], [1.14, 7.97, 8.66], [3.77, 1.33, 5.4], [5.51, 7.05, 3.62], [2.4, 5.87, 7.88], [0.89, 4.02, 1.02], [0.84, 10.35, 1.52], [8.24, 4.4, 2.6], [6.45, 7.51, 9.31], [8.27, 10.37, 8.66], [0.03, 8.35, 3.84], [4.68, 6.13, 9.85], [5.43, 4.1, 3.15], [6.49, 3.18, 6.16], [2.41, 1.49, 0.19], [1.84, 6.1, 10.26], [7.68, 0.41, 6.04], [0.83, 3.77, 6.47], [10.26, 0.57, 9.92], [3.68, 5.97, 1.78], [9.67, 6.32, 1.13], [10.37, 5.5, 8.21], [8.68, 10.12, 1.08], [3.74, 0.23, 2.48], [9.59, 2.27, 7.56], [7.53, 4.92, 10.47], [4.43, 9.26, 5.14], [4.48, 7.6, 7.67]], "O": [[6.08, 1.7, 4.1], [0.83, 5.91, 4.89], [9.96, 7.47, 6.49], [1.33, 6.68, 2.03], [7.99, 8.14, 2.86], [2.75, 4.04, 4.57], [1.44, 1.08, 7.04], [3.17, 9.23, 0.33], [3.36, 3.86, 10.54], [8.3, 2.38, 9.78], [4.63, 4.79, 6.82], [8.37, 2.55, 4.38], [3.75, 1.86, 8.06], [8.91, 7.55, 8.76], [3.69, 6.56, 5.37], [5.05, 0.31, 0.01], [3.19, 10.02, 7.41], [9.01, 4.95, 5.27], [5.61, 9.0, 1.7], [10.27, 8.67, 10.49], [1.7, 2.08, 2.72], [0.09, 3.77, 3.74], [1.67, 8.24, 5.64], [5.69, 10.07, 7.61], [2.02, 10.4, 4.26], [7.37, 8.36, 6.87], [6.22, 2.65, 0.67]], "Si": [[6.48, 7.88, 2.47], [7.5, 7.19, 7.99], [4.52, 9.2, 6.92], [6.09, 4.23, 7.43], [4.18, 7.75, 4.39], [8.23, 5.48, 1.33], [9.03, 4.0, 4.01], [0.63, 2.37, 7.49], [3.75, 6.22, 6.93], [9.09, 9.79, 10.07], [9.99, 0.62, 1.11], [7.3, 9.99, 7.22], [1.2, 4.69, 7.94], [7.2, 1.8, 5.41], [2.19, 0.81, 1.82], [0.62, 5.75, 0.87], [5.2, 5.68, 2.6], [0.38, 2.91, 2.26], [1.63, 8.85, 4.1], [7.05, 3.35, 10.06], [0.31, 7.41, 5.25], [10.34, 7.22, 8.07], [3.38, 5.52, 0.13], [3.07, 0.94, 6.92], [3.65, 0.03, 4.28], [4.43, 9.97, 1.14], [9.07, 1.29, 8.84], [1.82, 3.08, 10.48], [6.33, 6.18, 10.4], [1.25, 4.38, 4.94]], "Zr": [[4.48, 2.01, 9.87], [4.63, 3.24, 4.94], [9.02, 4.34, 7.15], [6.9, 2.74, 2.57], [9.76, 8.41, 1.98], [1.41, 9.71, 10.09]]}}, "density": {"method": "The volume that VASP's r²SCAN+rVV10 gave after the learned potential's quench.", "known_error": "It was 4% from the measured density (root mean square) in 45 oxide glasses and dense films.", "g_per_cm3": 3.19}, "thermal_conductivity": {"method": "Calculated by the harmonic theory of Allen and Feldman, in r²SCAN+rVV10 without spin, by our plane-wave PAW DFT code. That relaxed the cell's atoms again at its volume, to 0.003 eV/Å, and found its force constants by perturbation theory, at 500 eV and Γ. They were interpolated to 4×4×4 wavevectors, with the long-ranged forces of the Born charges. A mode's diffusivity sums its couplings to the others by the heat flux, and we gave that sum's delta function a Gaussian's standard deviation of 1.7 meV, which is four spacings of the lower half of the modes. The modes have Bose–Einstein statistics, and the structure is frozen at every temperature. Anharmonicity, the long free paths of sound waves, any electrons' heat and a film's interfaces are left out.", "known_error": "It usually reads low, and it failed its check on films. For about 55 bulk oxide glasses at room temperature, it gave a median 0.8 of the measured value, and 0.65 to 1.1 for eight in ten. About a quarter of those were measured as diffusivities, which we multiplied by our own heat capacities. For 19 oxide and nitride films the median was 0.8 too, but that range was 0.5 to 1.6, and it predicted the changes between one laboratory's films no better than assuming none. In–Zn and In–Ga–Zn oxides read 0.45 to 0.75, and no oxide of Hf or Zr could be checked. Other temperatures are nearly unchecked, and the cold values can be much lower still, as Si₃N₄'s was at 100 K.", "at_300_k_w_per_m_k": 0.921, "along_x_y_and_z_at_300_k_w_per_m_k": [0.931, 0.879, 0.954], "by_temperature_w_per_m_k": {"100 K": 0.387, "150 K": 0.579, "200 K": 0.726, "250 K": 0.837, "300 K": 0.921, "400 K": 1.04, "500 K": 1.11, "600 K": 1.16}}, "dielectric_response": {"method": "Perturbation theory in r²SCAN+rVV10 by our DFT code, on a shifted 2×2×2 mesh, with the ions' part from the harmonic modes at Γ. One soft mode can dominate that part in a cell.", "known_error": "These weren't themselves checked against measurements. In 356 oxide cells both constants were a median 2% above those of a method in VASP, whose static constant erred by about 25% against measured oxides. That one was 1.6 to 1.8 times too high for five of nine films with much La or Zr, and only 0.4 to 0.6 of the four highest measured constants, those of Nb₂O₅, SrTa₂O₆, LaLuO₃ and a bismuth borate.", "electronic_dielectric_constant": 3.66, "static_dielectric_constant": 8.36, "mean_born_charges_e": {"B": 2.05, "N": -2.35, "O": -2.01, "Si": 3.28, "Zr": 4.5}}, "run_times": ["r²SCAN+rVV10 relaxation, perturbation theory with a field and Allen–Feldman sums in our DFT code (99 atoms): 431 s on 16 vCPUs (AMD EPYC)."]}